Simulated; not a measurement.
{"formula": "SrPtSi2", "space_group": "R-3m", "property": "relaxed structure and formation energy", "method": {"name": "r²SCAN", "program": "dft", "known_error": "On alloys and other crystals with few anions or none in our tests, it missed measured formation enthalpies by 0.05 eV per atom and volumes by 1.5% on average. Its competing phases and elements may have used any of our builds. Put on one zero, their energies agreed within 0.13 meV per atom in nine of ten, but about one magnetic run in fifty ended in another state."}, "notes": ["The values with spin–orbit coupling rest on a further run, with no atom moved. All the others leave it out.", "The hull is built from a list of measured and predicted phases of these elements, in the same method. Most of those were relaxed by a learned potential and then loosely by DFT, which in a few left the potential's cell as it was.", "In our tests the cohesive energies of 22 transition metals missed by 0.4 eV per atom on average, and a compound carries its elements' errors in proportion.", "The states at the Fermi level are averaged over about 0.1 eV.", "The formation energy is relative to fcc Sr (ferromagnetic in r²SCAN, unlike the real metal; the moments lower that metal by about 8 meV per Sr atom), fcc Pt and diamond Si."], "values": {"formation_energy_eV_per_atom": -0.784, "energy_above_hull_meV_per_atom": 58, "cohesive_energy_eV_per_atom": 4.99, "band_gap_eV": 0.0, "states_at_fermi_level_per_eV_per_atom": 0.27, "unenhanced_sommerfeld_coefficient_mJ_per_K2_per_mol_of_atoms": 0.63, "density_g_per_cm3": 6.8, "volume_Å3_per_atom": 20.68, "magnetic_order": "none", "formation_energy_with_spin_orbit_eV_per_atom": -0.778, "band_gap_with_spin_orbit_eV": 0.0, "states_at_fermi_level_with_spin_orbit_per_eV_per_atom": 0.27, "dimensions_of_bonding": 3, "is_polar": false, "nearest_neighbours_Å": {"Pt–Si": 2.48, "Sr–Si": 3.17}, "neighbours": {"Sr": "6 Si at 3.17 Å [2 more Si at 3.55 Å]", "Pt": "6 Si at 2.48 Å", "Si": "3 Pt at 2.48 Å, 3 Si at 2.78 Å and 3 Sr at 3.17 Å [1 more Sr at 3.55 Å]"}, "shortest_distances_of_other_pairs_Å": {"Sr–Pt": 3.69}, "lowest_mixture_of_other_formulas": [{"formula": "SrPtSi3", "space_group": "I4mm", "share_of_atoms": 0.625, "formation_energy_eV_per_atom": -0.69, "structure_is_by_analogy": true}, {"formula": "SrPtSi", "space_group": "P2_13", "share_of_atoms": 0.375, "formation_energy_eV_per_atom": -1.095, "structure_is_from": "the Materials Project"}], "energy_above_that_mixture_meV_per_atom": 58}, "structure": {"cell": {"a": 4.107, "c": 16.993}, "sites": [["Sr", "3a", 0, 0, 0], ["Pt", "3b", 0, 0, 0.5], ["Si", "6c", 0, 0, 0.2091]], "relaxed_in": "r²SCAN", "before_relaxation": {"source": "a calculated one from the Alexandria database", "space_group": "C2/m", "cell": {"a": 7.378, "b": 4, "c": 6.084, "beta": 111.13}, "sites": [["Sr", "2a", 0, 0, 0], ["Pt", "2d", 0, 0.5, 0.5], ["Si", "4i", 0.216, 0, 0.631]]}}, "notes_on_the_results": {"notes": ["DFT reaches this structure both by itself and after a learned potential has taken the relaxation's first steps. No distortion of lower symmetry was looked for, except any that an order of spins or orbitals brings, so the crystal may be unstable against one.", "The crystal's relaxation began in space group C2/m with 4 atoms in the primitive cell, and ended within 0.03 Å of the higher symmetry of space group R-3m.", "Another structure of this formula, one from Alexandria in space group Cmcm, lies 45 meV per atom below the crystal. That structure has a formation energy of −0.829 eV per atom and 20.0 Å³ per atom, and is listed with 8 atoms in its primitive cell. On its own mesh of k-points, that structure's gap is zero in r²SCAN.", "No moments survive from a start with parallel spins.", "Its electrons could fill whole bands, but these overlap the next by at least 1.76 eV."]}, "run_times": {"relaxation_and_ground_state": ["The learned potential PET-MAD, first guess at the structure, which DFT may not use (4 atoms): 12 s on 4 vCPUs (Intel Xeon).", "r²SCAN single point, 4 runs (4 atoms): from 8 s (98 k-points, spin-polarised) to 10 s (405 k-points, light settings) on 4 vCPUs (Intel Xeon), summing to 35 s.", "r²SCAN relaxation, 2 runs (4 atoms): 12 s (192 k-points, 4 steps) and 25 s (450 k-points, 7 steps) on 4 vCPUs (Intel Xeon).", "r²SCAN relaxation (4 atoms, 2,916 k-points, 8 steps): 18 s on 16 vCPUs (AMD EPYC).", "r²SCAN single point with band energies (4 atoms, 675 k-points, bands at 264 k-points): 20 s on 4 vCPUs (Intel Xeon).", "r²SCAN single point with density of states (4 atoms, 1,568 k-points): 13 s on 4 vCPUs (Intel Xeon).", "r²SCAN+SOC single point with density of states (4 atoms, 1,568 k-points): 21 s on 16 vCPUs (Intel Xeon).", "Together these used 18 vCPU-minutes."]}}